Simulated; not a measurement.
{"formula": "W6Fe7", "space_group": "R-3m", "property": "surface energy and work function", "of": {"face": "(1 0 -1 1)", "termination": "half a plane of Fe, with 2 Fe at 0.37 Å beneath it as cut"}, "method": {"name": "r²SCAN on a slab", "program": "dft", "known_error": "In our r²SCAN tests on four faces of Fe and Ni, work functions were 0.25 to 1.0 eV too low, and Fe's mean surface energy matched measurement; other magnets' are untested."}, "notes": ["The slab was started in the crystal's magnetic order, and no other was tried at the face.", "The surface stress is rough: in our test on one face of a metal, it went from 0.8 to 1.9 N/m with the mesh and the thickness.", "The moments are sizes, for each element's outermost atoms, however deep those lie. Each is within a sphere whose radius is about 0.4 of its atom's shortest bond, so a change in that bond at the face changes the value by that alone.", "The cut leaves half of one plane on each side, and a face that ends in a whole plane can have very different values.", "The slab is bare and stoichiometric. A learned potential (PET-OMat) chose its cut and starting positions, from which r²SCAN relaxed it. A reconstruction may have been missed, and no other thickness was tried.", "The values leave out spin–orbit coupling.", "The remaining notes are on the crystal's structure and ground state.", "r²SCAN puts the magnetic metals Cr, Fe and Co too low in energy beside many of their compounds, so one that has been made can seem unstable, most of all where that element is among its competing phases.", "r²SCAN can give a metal moments that are too large, or that the real one lacks, and can choose the wrong order."], "values": {"surface_energy_J_per_m2": 3.13, "work_function_eV": 4.33, "tensile_surface_stress_averaged_over_directions_N_per_m": 2.1, "outer_atoms_move_out_from_slab_middle_A": {"Fe": -0.06}, "moment_within_spheres_of_topmost_atoms_μB": {"Fe": 3.05}, "their_moment_within_spheres_in_the_crystal_μB": {"Fe": 2.63}}, "structure": {"cell": {"a": 4.777, "c": 26.122}, "sites": [["W", "6c", 0, 0, 0.1679], ["W", "6c", 0, 0, 0.3487], ["W", "6c", 0, 0, 0.4521], ["Fe", "3a", 0, 0, 0], ["Fe", "18h", 0.1656, 0.8344, 0.7429]], "relaxed_in": "r²SCAN", "starting_structure": "a calculated one from the Materials Project", "slab": {"atoms": 78, "thickness_A": 12.3, "surface_cell": {"a": 4.78, "b": 17.63, "gamma": 90.0}}}, "ground_state": {"method": "r²SCAN", "program": "dft", "energy_above_hull_meV_per_atom": 129, "magnetic_order": "antiferromagnetic"}, "notes_on_the_results": {"notes": ["The cut breaks 35.6 W–Fe (2.63 to 2.87 Å), 16.6 Fe–Fe (2.40 to 2.43 Å) and 16.6 W–W (2.76 to 3.04 Å) bonds per nm², for the two new faces together.", "Another cut of this face gives 3.15 J/m², as the mean of its two sides.", "Another cut of this face gives 3.18 J/m², as the mean of its two sides."]}, "run_times": {"this_property": ["The learned potential PET-OMat, first guess at the structure, which DFT may not use (26 atoms): 9 s on 4 vCPUs (Intel Xeon).", "The learned potential PET-OMat, screening and relaxations of candidate slabs, 3 runs (at most 96 atoms): from 67 s (1 face) to 3.5 min (6 faces) on 16 vCPUs, summing to 6.0 min.", "r²SCAN relaxation in a fixed cell (26 atoms, 64 k-points, spin-polarised, cell with vacuum, 6 steps): 2.5 min on 4 vCPUs (Intel Xeon 6975P-C).", "r²SCAN relaxation in a fixed cell (78 atoms, 24 k-points, spin-polarised, cell with vacuum, 6 steps): 12 s on one H100 GPU.", "r²SCAN relaxation in a fixed cell, 4 runs (78 atoms, spin-polarised, cell with vacuum): from 5.2 min (16 k-points, 6 steps) to 13 min (24 k-points, 6 steps) on 16 vCPUs, summing to 38 min.", "r²SCAN single point, 2 runs (26 atoms, spin-polarised): 3.0 min (144 k-points, cell with vacuum) and 3.9 min (576 k-points) on 4 vCPUs (Intel Xeon 6975P-C).", "r²SCAN single point, 5 runs (78 atoms, spin-polarised, cell with vacuum): from 3.5 min (36 k-points) to 16 min (48 k-points) on 16 vCPUs, summing to 48 min.", "r²SCAN single point, 2 runs (26 atoms, spin-polarised): 8 s (612 k-points) and 9 s (768 k-points) on one H100 GPU.", "Together these used 25 vCPU-hours and 29 s of an H100.", "These runs were for 6 cuts of its faces together."]}}